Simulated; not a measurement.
{"formula": "Mn6FeCo", "space_group": "P4/mmm", "property": "Raman spectrum", "method": {"name": "harmonic modes at Γ, from force constants by displacements in r²SCAN", "program": "The DFT code, with our own scripts for the modes and their symmetries", "known_error": "In our tests on 8 metals, half of 23 measured Raman lines were met within 2.1%, but three were 13 to 15% off."}, "notes": ["The lines' areas aren't calculated.", "Scattering by magnons is left out.", "The k-points can move a metal's low modes far: in our tests a denser mesh raised one by half in one metal, and made a large imaginary one real in another.", "The remaining notes are on the crystal's structure and ground state.", "r²SCAN puts the magnetic metals Cr, Fe and Co too low in energy beside many of their compounds, so one that has been made can seem unstable, most of all where that element is among its competing phases.", "r²SCAN can give a metal moments that are too large, or that the real one lacks, and can choose the wrong order.", "r²SCAN's large moments on Mn made several metals' volumes over 5% too large in our tests."], "caution": "Some of these results are doubtful; see the notes after them.", "values": {"lines_allowed_by_symmetry": 4, "strongest_line_cm-1": null, "strongest_line_percent_of_area": null, "strongest_line_efficiency_1e-9_per_cm_per_sr": null, "total_efficiency_1e-9_per_cm_per_sr": null, "lines": [{"frequency_cm-1": 155, "symmetry": "B2g", "kinetic_energy_and_motion": "Mn 100%"}, {"frequency_cm-1": 198, "symmetry": "Eg", "kinetic_energy_and_motion": "Mn 100%"}, {"frequency_cm-1": 250, "symmetry": "B1g", "kinetic_energy_and_motion": "Mn 100%"}, {"frequency_cm-1": 290, "symmetry": "A1g", "kinetic_energy_and_motion": "Mn 100%"}], "optical_modes_by_where_symmetry_allows_them": {"Raman": "A1g + B1g + B2g + Eg", "infrared": "3A2u + 5Eu", "neither Raman nor infrared": "A2g + B1u + B2u"}}, "structure": {"cell": {"a": 5.597, "c": 3.252}, "sites": [["Mn", "2e", 0, 0.5, 0.5], ["Mn", "4j", 0.2491, 0.2491, 0], ["Fe", "1b", 0, 0, 0.5], ["Co", "1d", 0.5, 0.5, 0.5]], "relaxed_in": "r²SCAN", "starting_structure": "a calculated one from the Alexandria database"}, "ground_state": {"method": "r²SCAN", "program": "dft", "energy_above_hull_meV_per_atom": 59, "magnetic_order": "ferrimagnetic"}, "notes_on_the_results": {"notes": ["In r²SCAN the crystal has no gap, so any laser would be in resonance.", "A separate calculation of its harmonic spectrum, by frozen waves, found no imaginary mode at its own wavevectors.", "The remaining notes are on the crystal's structure and ground state.", "The crystal's relaxation moved far from the starting structure.", "The crystal's relaxation began in space group Cmmm with 8 atoms in the primitive cell, and ended within 0.03 Å of the higher symmetry of space group P4/mmm."]}, "run_times": {"this_property": ["r²SCAN finite-difference Γ-point phonons with their ground state (8 atoms, 882 k-points, spin-polarised): 7.3 min on 16 vCPUs (Intel Xeon)."]}}